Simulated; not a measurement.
{"formula": "Rb3SiH7", "space_group": "P4/mbm", "property": "spin–orbit splittings at the band edges", "method": {"name": "r²SCAN with spin–orbit coupling", "program": "dft", "known_error": "In our tests on 11 semiconductors with no atom heavier than tellurium, r²SCAN's split-off energies were typically 5% under the measured ones (in Carrier and Wei, arXiv:cond-mat/0403409), while its gaps are usually too narrow, and its spin splittings have had only one test against measurement (Sakano et al., arXiv:1205.3005)."}, "notes": ["The bands, and so the gap, were made self-consistent with spin–orbit coupling, with no atom moved.", "The crystal has an inversion, which with time reversal keeps every level twofold, so no band's spins are split.", "The remaining notes are on the crystal's structure and ground state.", "The gap in r²SCAN is typically 20 to 30% too narrow, by our tests."], "structure": {"cell": {"a": 7.776, "c": 5.773}, "sites": [["Rb", "2a", 0, 0, 0], ["Rb", "4h", 0.1785, 0.6785, 0.5], ["Si", "2d", 0, 0.5, 0], ["H", "2b", 0, 0, 0.5], ["H", "4g", 0.1456, 0.6456, 0], ["H", "8k", 0.397, 0.897, 0.1991]], "relaxed_in": "r²SCAN", "starting_structure": "a calculated one from the Alexandria database"}, "values": {"r²SCAN_gap_without_the_coupling_eV": 3.24, "r²SCAN_gap_with_the_coupling_eV": 3.24, "valence_top_at": "Z", "conduction_bottom_at": "Γ", "valence_spin_splitting_meV": 0, "valence_spin_splitting_coefficient_α_eV_Å": 0, "conduction_spin_splitting_meV": 0, "conduction_spin_splitting_coefficient_α_eV_Å": 0}, "ground_state": {"method": "r²SCAN", "program": "dft", "energy_above_hull_meV_per_atom": 10, "magnetic_order": "none"}, "notes_on_the_results": {"notes": ["Without the coupling, neither edge is a threefold level that lies clear of the other bands, so no split-off energy is given."]}, "run_times": {"this_property": ["r²SCAN+SOC single point with band energies (22 atoms, 36 k-points, with a search for the band edges over many further k-points): 9 s on 16 vCPUs (AMD EPYC)."]}}